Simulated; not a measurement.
{"formula": "Mg3HgS4", "space_group": "Pmn2_1", "property": "point defect", "of": {"defect": "Mg on Hg's site"}, "method": {"name": "r²SCAN supercell at one k-point, searched from several starting structures in PBEsol, corrected for its size, and set against HSE06's band edges", "program": "VASP 6.6.1, with our DFT code for the band edges and the permittivity, and pydefect 0.10.1 for the correction", "known_error": "This sort of defect wasn't checked systematically, but donors' levels deeper than 0.1 eV were 0.4 eV from measured ones on average, and anion vacancies' 0.6 eV; formation energies were 0.5 eV off for Schottky and Frenkel pairs, nearly all in halides, and a like calculation of neutral oxygen vacancies was 0.8 eV off."}, "notes": ["Charges from +2 to −2 were calculated, in a supercell of 48 atoms whose images lie 9.6 Å apart. There, at one mean-value k-point, away from Γ, VASP relaxed 17 defect structures with PBEsol, and then, with r²SCAN, the best at each charge that the defect held. A relaxation stops, often at its first step in the second functional, once it is predicted to gain under 4 meV more in the first or 8 meV in the second, and that gain is counted. One that runs out of steps may have up to 50 meV left. The size correction (after Kumagai and Oba) uses a static permittivity of 8.0 to 8.7 by axis.", "An electron that might trap itself beside it wasn't sought. Only the nearest neighbours are listed, so longer bonds may be left out.", "The remaining notes are on the crystal's structure and ground state.", "The gap in r²SCAN is typically 20 to 30% too narrow, by our tests."], "caution": "Some of these results are doubtful; see the notes after them.", "structure": {"cell": {"a": 8.114, "b": 7.025, "c": 6.585}, "sites": [["Mg", "2a", 0, 0.1684, 0], ["Mg", "4b", 0.2501, 0.6662, 0.0005], ["Hg", "2a", 0, 0.8333, 0.4975], ["S", "2a", 0, 0.1791, 0.6277], ["S", "2a", 0, 0.8351, 0.1064], ["S", "4b", 0.2413, 0.3389, 0.1282]], "relaxed_in": "r²SCAN", "starting_structure": "a calculated one from the Alexandria database"}, "values": {"stable_charges": null, "transition_levels": null, "formation_energy_with_fermi_level_at_valence_band_top_eV": null, "formation_energy_with_fermi_level_in_mid_gap_eV": null}, "ground_state": {"method": "r²SCAN", "program": "our DFT code", "energy_above_hull_meV_per_atom": 29, "magnetic_order": "none"}, "notes_on_the_results": {"notes": ["The band edges are HSE06's, by our DFT code, 3.2 eV apart. Aligned by the mean electrostatic potential, HSE06's valence-band top lies 0.41 eV below r²SCAN's, and its conduction-band bottom 0.14 eV above r²SCAN's, whose gap is 2.67 eV with the supercell's settings. These values leave out spin–orbit coupling, which hardly changes the ground state's gap. Unless it is said below, a deep level stays put while those edges move, so its depth changes by that edge's shift.", "The defect's levels aren't settled, since not every starting structure settled in the search for a distortion that traps a hole there.", "What follows is what came out all the same, and none of it is settled. The states that are counted give no level in the gap.", "At a charge of 0, it has 4 S at 2.46 Å, where Hg had 4 S at 2.57 Å.", "At a charge of +2 it can rearrange, but the best such structure that was found misses being stable by 0.43 eV where it comes nearest: it has 4 S at 2.35 to 2.50 Å, where Hg had 4 S at 2.57 Å, and lies 0.4 Å off the site, and 2 S atoms have moved 1.1 Å off their sites, and two S have formed a bond of 2.13 Å.", "Formation energy, not settled: −0.07 eV with the Fermi level in mid-gap (−0.07 eV at the valence-band top and −0.07 eV at the conduction-band bottom), under the conditions of growth that favour the defect most, with chemical potentials, counted from the elements at 0 K, of −2.87 eV for Mg and 0.00 eV for Hg, in equilibrium with solid HgS from the Materials Project and solid MgS from the Materials Project. Where the energy is below zero, the defect would form until it had moved the Fermi level. These energies put the crystal 29 meV per atom above its competing phases of other formulas, which is within the functional's error, so it is taken as level with them, which narrows the chemical potentials' range or fixes them.", "Not every starting structure settled in the search for a distortion that traps a hole at a charge of 0, so a lower state at a charge of +1 may have been missed."]}, "run_times": {"this_property": ["Our DFT code, r²SCAN single point (16 atoms, 36 k-points): 15 s on 4 vCPUs (AMD EPYC).", "Our DFT code, HSE06 single point (16 atoms, 36 k-points): 96 s on 16 vCPUs (AMD EPYC).", "Our DFT code, r²SCAN single point with band energies (16 atoms, 54 k-points, bands at 4 k-points): 17 s on 4 vCPUs (AMD EPYC).", "Our DFT code, r²SCAN DFPT Γ-point phonons, permittivity and Born charges with their ground state (16 atoms, 48 k-points, further k-points of its own for the field's response): 66 s on 16 vCPUs (AMD EPYC).", "pydefect, finite-size charge corrections, 20 runs: 2 to 3 s each on 4 vCPUs, summing to 44 s.", "Its runs, timed or not, include those on the perfect crystal, and any on an element, but not those behind its hull of competing phases."]}}